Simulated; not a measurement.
{"formula": "V3Si", "space_group": "Pm-3n", "property": "magnetic ground state among collinear orders", "method": {"name": "r²SCAN", "program": "dft", "known_error": "On metals of V to Ni other than oxides and halides in our tests, it told rightly whether a magnet has a net moment or is an antiferromagnet in 82 of 96, made strong magnets' net moments 14% too large on average, and gave moments to 13 of 22 that have no magnetic order."}, "notes": ["The moments are spins alone, and a site's is that within a sphere whose radius is about 0.4 of its atom's shortest bond.", "Moments that are too large can reverse the polarisation's sign, as they do in iron.", "In our tests r²SCAN made most magnetic metals' net moments too large, a few by over half. A weak moment can be several times too large, and even a large one may not be real."], "caution": "Some of these results are doubtful; see the notes after them.", "values": {"magnetic_order": "ferromagnetic", "kind_of_order_is_decided_in_this_method": false, "net_moment_μB_per_formula_unit": 0.75, "magnetisation_T": 0.17, "site_moments_μB": {"V": 0.18}, "spin_polarisation_at_fermi_level_percent": -32, "list_of_orders": [{"order": "parallel spins", "energy_meV_per_magnetic_atom": 0}, {"order": "no moments", "energy_meV_per_magnetic_atom": 3.8}]}, "structure": {"cell": {"a": 4.677}, "sites": [["V", "6c", 0.25, 0, 0.5], ["Si", "2a", 0, 0, 0]], "relaxed_in": "r²SCAN", "starting_structure": "a measured one from the Crystallography Open Database"}, "ground_state": {"method": "r²SCAN", "program": "dft", "energy_above_hull_meV_per_atom": 0}, "notes_on_the_results": {"notes": ["By their coarse meshes of k-points, the list's energies can be several meV off.", "The polarisation is averaged over about 0.1 eV, and is negative since it favours the minority spin.", "The magnetic order is undecided, since the lowest states are too close to rank with confidence. One of them has no moments, and the values are for another. DFT often gives a metal weak moments that the real one lacks, so this one's may not be real.", "This is the lowest state found from ten collinear starts. The list's distances and energies, per V, are from rougher runs with fewer k-points, on the structure relaxed from parallel spins. With the full k-points, and relaxed only where that promised a gain, the best other state lies 3.8 meV per V higher."]}}